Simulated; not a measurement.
{"formula": "NaSrCd2F8", "space_group": "Pmmm", "property": "Bader charges", "method": {"name": "r²SCAN, with Bader's analysis of the density", "program": "our DFT code", "known_error": "In our tests on over 100 crystals, our DFT code's and VASP's mean charges of an element differed by 0.01 e in the median, and by about 0.3 e at most, in perchlorates, where our DFT code's match a calculation with all the electrons."}, "notes": ["Sites are numbered by element in the order of the structure's list, and are given only where an element's atoms differ by 0.05 e or more.", "A Bader charge is not an oxidation state: in a salt it's usually smaller, and in an alloy it also counts how the atoms share the space.", "Our own script averages the atoms' charges, and gives any maximum of the density on a bond between two like atoms of a non-metal or metalloid to those atoms.", "Electrons between the atoms, as in an electride, count as an atom's unless the density has a maximum there.", "The remaining notes are on the crystal's structure and ground state.", "r²SCAN can give a metal moments that are too large, or that the real one lacks, and can choose the wrong order."], "caution": "The crystal's structure or ground state is in some doubt; see the notes after the results.", "structure": {"cell": {"a": 3.853, "b": 5.603, "c": 7.629}, "sites": [["Na", "1a", 0, 0, 0], ["Sr", "1c", 0, 0, 0.5], ["Cd", "2t", 0.5, 0.5, 0.24], ["F", "2o", 0.5, 0.2603, 0], ["F", "2p", 0.5, 0.2692, 0.5], ["F", "4u", 0, 0.2656, 0.2428]], "relaxed_in": "r²SCAN", "starting_structure": "a calculated one from the Alexandria database"}, "values": {"mean_charges_e": {"Na": 0.91, "Sr": 1.71, "Cd": 1.57, "F": -0.72}, "charges_of_unlike_sites_e": {"F1": -0.64, "F2": -0.78, "F3": -0.73}, "mean_basin_volumes_Å3": {"Na": 8.0, "Sr": 15.7, "Cd": 13.6, "F": 14.1}}, "ground_state": {"method": "r²SCAN", "program": "our DFT code", "energy_above_hull_meV_per_atom": 60, "magnetic_order": "ferromagnetic", "kind_of_order_is_decided_in_this_method": false}, "notes_on_the_results": {"notes": ["The remaining notes are on the crystal's structure and ground state.", "The magnetic order is undecided, since the lowest states are too close to rank with confidence.", "The ground state's Fermi level lies about 0.3 eV below a gap of about 4.9 eV, with 1 hole between them for every 12 atoms. The crystal's carriers and moments are those of holes in its anions' p bands. A functional without exact exchange spreads such holes too far, and so can a hybrid on the same symmetric structure. A real crystal would probably trap them, on single anions or in bonds between two, and not be a magnetic metal."]}, "run_times": {"this_property": ["Our DFT code, r²SCAN single point with Bader charges (12 atoms, 648 k-points, spin-polarised): 67 s on 16 vCPUs (Intel Xeon)."]}}